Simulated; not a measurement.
{"formula": "Sc2TiAuN", "space_group": "P4/mmm", "property": "Bader charges", "method": {"name": "r²SCAN, with Bader's analysis of the density", "program": "our DFT code", "known_error": "In our tests on over 100 crystals, our DFT code's and VASP's mean charges of an element differed by 0.01 e in the median, and by about 0.3 e at most, in perchlorates, where our DFT code's match a calculation with all the electrons."}, "notes": ["A Bader charge is not an oxidation state: in a salt it's usually smaller, and in an alloy it also counts how the atoms share the space.", "Our own script averages the atoms' charges, and gives any maximum of the density on a bond between two like atoms of a non-metal or metalloid to those atoms.", "Electrons between the atoms, as in an electride, count as an atom's unless the density has a maximum there.", "The values leave out spin–orbit coupling."], "structure": {"cell": {"a": 4.369, "c": 4.133}, "sites": [["Sc", "2e", 0, 0.5, 0.5], ["Ti", "1a", 0, 0, 0], ["Au", "1c", 0.5, 0.5, 0], ["N", "1b", 0, 0, 0.5]], "relaxed_in": "r²SCAN", "starting_structure": "a calculated one from the Alexandria database"}, "values": {"mean_charges_e": {"Sc": 1.63, "Ti": 1.4, "Au": -2.65, "N": -2.0}, "mean_basin_volumes_Å3": {"Sc": 10.4, "Ti": 11.4, "Au": 33.8, "N": 12.9}}, "ground_state": {"method": "r²SCAN", "program": "our DFT code", "energy_above_hull_meV_per_atom": 42, "magnetic_order": "none"}, "run_times": {"this_property": ["Our DFT code, r²SCAN single point with Bader charges (5 atoms, 1,024 k-points): 8 s on 4 vCPUs (AMD EPYC)."]}}